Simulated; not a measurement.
{"formula": "C9H10Br3NO", "space_group": "P-1", "property": "band gap under pressure", "method": {"name": "r²SCAN+rVV10, from cells of slightly less and more volume with the shape and atoms relaxed, at 0 K", "program": "dft", "known_error": "In our tests of r²SCAN on nine mostly stiff crystals without moments, the gap's dE/d ln V was on average 1.0 eV from the measured one and its dE/dP 7 meV per GPa, though a soft crystal's error per GPa can be many times that."}, "notes": ["Its molecules, chains or layers are only weakly bound to one another, so the modulus, and any slope per GPa, is rough.", "The remaining notes are on the crystal's structure and ground state.", "In a crystal of molecules, the gap in r²SCAN+rVV10 was typically 35 to 45% narrower than by G₀W₀ in our tests."], "caution": "Some of these results are doubtful; see the notes after them.", "structure": {"cell": {"a": 7.015, "b": 7.867, "c": 10.521, "alpha": 77.56, "beta": 79.49, "gamma": 66.96}, "sites": [["C", "2i", 0.0177, 0.4159, 0.2037], ["C", "2i", 0.0553, 0.1288, 0.7544], ["C", "2i", 0.1416, 0.5422, 0.677], ["C", "2i", 0.1491, 0.8303, 0.1552], ["C", "2i", 0.1599, 0.2488, 0.7899], ["C", "2i", 0.2079, 0.6299, 0.1342], ["C", "2i", 0.2432, 0.3601, 0.6772], ["C", "2i", 0.2547, 0.3197, 0.2306], ["C", "2i", 0.318, 0.478, 0.2419], ["H", "2i", -0.0008, 0.6524, 0.9618], ["H", "2i", 0.0251, 0.1711, 0.652], ["H", "2i", 0.1265, 0.924, 0.0614], ["H", "2i", 0.1526, -0.0195, 0.768], ["H", "2i", 0.2707, 0.8482, 0.1967], ["H", "2i", 0.254, 0.5199, 0.3384], ["H", "2i", 0.2827, 0.1618, 0.8527], ["H", "2i", 0.2985, 0.605, 0.0395], ["H", "2i", 0.3739, 0.2977, 0.608], ["H", "2i", 0.4864, 0.4404, 0.2311], ["O", "2i", 0.0443, 0.6796, 0.8666], ["N", "2i", 0.0057, 0.607, 0.1364], ["Br", "2i", 0.2194, 0.7288, 0.5612], ["Br", "2i", 0.3177, 0.1218, 0.3824], ["Br", "2i", 0.4177, 0.2051, 0.0762]], "relaxed_in": "r²SCAN+rVV10", "starting_structure": "a measured one from the Crystallography Open Database"}, "values": {"gap_slope_with_pressure_meV_per_GPa": -1.8, "gap_slope_with_log_volume_eV": 0.02, "least_direct_gap_slope_with_log_volume_eV": -0.17, "hydrostatic_bulk_modulus_GPa": 13.5}, "ground_state": {"method": "r²SCAN+rVV10", "program": "dft", "energy_above_hull_meV_per_atom": 275, "band_gap_eV": 3.53, "magnetic_order": "none"}, "notes_on_the_results": {"notes": ["With 2% less and more volume (steps of 0.02 in ln V), and the shape and atoms relaxed, the pressure changes by +0.30 and −0.24 GPa, which is a bulk modulus of 13.5 GPa. Each 1% of volume changes a by 0.49%, b by 0.30% and c by 0.26%, and the angles too.", "The r²SCAN+rVV10 gap changes by +1 meV when squeezed and by +2 meV when stretched, so dE/d ln V is 0.02 eV and dE/dP is −1.8 meV per GPa. The two sides differ, so that slope is rough.", "The least direct gap changes by +5 meV when squeezed and by −2 meV when stretched, so its dE/d ln V is −0.17 eV and its dE/dP is 12.9 meV per GPa. The two sides differ, so that slope is rough.", "A slope of under 1 eV in the volume is within the method's error, so even its sign is unsure."]}, "run_times": {"this_property": ["r²SCAN+rVV10 relaxation in a fixed cell, 11 runs (48 atoms, 90 k-points): from 15 s (2 steps) to 2.0 min (9 steps) on 16 vCPUs, summing to 13 min.", "r²SCAN+rVV10 single point with band energies, 3 runs (48 atoms, 18 k-points): from 12 s (bands at 42 k-points) to 23 s (bands at 54 k-points) on 16 vCPUs (Intel Xeon), summing to 51 s.", "Together these used 3.8 vCPU-hours."]}}